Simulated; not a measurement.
{"formula": "Cu2HgSiTe2Se2", "space_group": "C2", "property": "point defect", "of": {"defect": "Mn on Cu's site"}, "method": {"name": "r²SCAN+rVV10 supercell at one k-point, searched from several starting structures in PBEsol, corrected for its size, and set against HSE06's band edges", "program": "VASP 6.6.1, with our DFT code for the band edges and the permittivity, and pydefect 0.10.1 for the correction", "known_error": "Twenty-nine levels of Ti to Cu, nearly all in tetrahedral semiconductors, were 0.2 eV from measured ones on average, but both in gaps of over 3.5 eV were 0.8 too high; formation energies were 0.5 eV off for Schottky and Frenkel pairs, nearly all in halides, and a like calculation of neutral oxygen vacancies was 0.8 eV off."}, "notes": ["Where Mn has a partly filled d or f shell, its levels are less sure, since r²SCAN misplaces such a shell.", "Only the nearest neighbours are listed, so longer bonds may be left out.", "The remaining notes are on the crystal's structure and ground state.", "r²SCAN+rVV10 puts Cu's and Ag's filled d levels too high, so such a compound's gap is typically 0.6 to 1.1 eV too narrow, and can close."], "caution": "Some of these results are doubtful; see the notes after them.", "values": {"host_band_gap_eV": 0.84, "stable_charges": [1, 0], "further_charges_may_be_stable": true, "transition_levels": [{"charges": "+1/0", "above_valence_band_eV": null, "below_conduction_band_eV": null}], "formation_energy_with_fermi_level_at_valence_band_top_eV": {"+1": 0.23, "0": null}, "formation_energy_with_fermi_level_in_mid_gap_eV": 0.65, "growth_for_these_energies": {"favours_the_defect": "most", "chemical_potentials_from_elements_at_0_K_eV": {"Mn": -1.27, "Cu": -0.03}, "in_equilibrium_with": ["the phases into which the crystal would decompose, in its place", "solid Cu₄Si from our own calculations", "solid SiSe₂ (structure by analogy)", "solid Cu₅Si₂Se₇ (structure by analogy)", "solid Mn₂SiSe₄ from the Materials Project"]}, "unpaired_electrons": {"+1": 5}}, "structure": {"cell": {"a": 12.661, "b": 5.932, "c": 5.909, "beta": 116.7}, "sites": [["Cu", "4c", 0.2499, 0, 0.2774], ["Hg", "2a", 0, 0.507, 0], ["Si", "2b", 0, 0.0332, 0.5], ["Te", "4c", 0.1391, 0.7859, 0.8607], ["Se", "4c", 0.1297, 0.2366, 0.4011]], "relaxed_in": "r²SCAN+rVV10", "starting_structure": "a calculated one from the Open Quantum Materials Database"}, "ground_state": {"method": "r²SCAN+rVV10", "program": "our DFT code", "energy_above_hull_meV_per_atom": 31, "magnetic_order": "none"}, "notes_on_the_results": {"notes": ["Charges from +4 to −2 were calculated, in a supercell of 48 atoms whose images lie 11.0 Å apart. There, at one mean-value k-point, away from Γ, VASP relaxed 40 defect structures with PBEsol, and then, with r²SCAN+rVV10, the best at each charge that the defect held. A relaxation stops, often at its first step in the second functional, once it is predicted to gain under 4 meV more in the first or 8 meV in the second, and that gain is counted. One that runs out of steps may have up to 50 meV left. The size correction (after Kumagai and Oba) uses a static permittivity of 12.4 to 15.8 by axis, from our DFT code's perturbation theory with r²SCAN. That functional gives this crystal a direct gap of only 0.25 eV, so the permittivity is a rough one, from a coarse k-mesh that avoids the points of high symmetry.", "Aligned by the mean electrostatic potential, HSE06's valence-band top lies 0.46 eV below r²SCAN+rVV10's, and its conduction-band bottom 0.15 eV above r²SCAN+rVV10's, whose gap is 0.23 eV with the supercell's settings. These values leave out spin–orbit coupling, which narrows the ground state's gap by 0.06 eV. Unless it is said below, a deep level stays put while those edges move, so its depth changes by that edge's shift.", "The level (+1/0) isn't given: a further electron may well be held like the one before it, but this method can't show how deeply. It isn't known whether the defect can turn negative.", "At a charge of +1, with five unpaired electrons and 96% of the atoms' spin on one Mn, it has 2 Se at 2.52 Å and 2 Te at 2.73 Å, where Cu had 2 Se at 2.41 Å and 2 Te at 2.56 Å.", "These energies put the crystal 31 meV per atom above its competing phases of other formulas, so it is taken as level with them, which narrows the chemical potentials' range or fixes them.", "These further numbers aren't settled. A state at a charge of 0 isn't counted, since some of the charge is in a band. If it is counted, then by r²SCAN+rVV10's own states, at +4, +3, +2, +1, 0, −1 and −2, (+1/0) lies 0.51 eV inside the conduction band. A carrier in a wide orbital is counted from its band edge there, and moves with it from r²SCAN to HSE06. The energy of so spread an electron depends on the cell. At its one k-point, the perfect crystal's lowest empty level lies 0.69 eV above the conduction-band bottom.", "These numbers aren't settled, and are only for information. With the Fermi level at the valence-band top, the formation energy came out at 1.06 eV or less at a charge of 0. A bound isn't a run's energy, but that of the next charge with a weakly bound carrier added.", "With the Fermi level at the valence-band top, the formation energy is 4.04 eV at a charge of +4, 3.52 eV at +3 and 2.67 eV at +2. By these runs those charges are never stable, and in a larger cell the defect may not keep them.", "Elemental Mn is taken as antiferromagnetic, body-centred cubic δ-Mn. That came out below α-Mn, the real form at room temperature, in the collinear magnetic orders that we calculated."]}, "run_times": {"this_property": ["Our DFT code, r²SCAN single point, 2 runs (8 atoms): 9 s (48 k-points) and 23 s (200 k-points) on 4 vCPUs (AMD EPYC).", "Our DFT code, r²SCAN single point with band energies (8 atoms, 135 k-points, bands at 172 k-points): 20 s on 16 vCPUs (AMD EPYC).", "Our DFT code, r²SCAN single point with band energies (8 atoms, 135 k-points, bands at 5 k-points): 14 s on 4 vCPUs (AMD EPYC).", "Our DFT code, HSE06 single point with band energies, 2 runs (8 atoms, 75 k-points): 95 s (bands at 1 k-point) and 2.4 min (bands at 5 k-points) on 16 vCPUs (AMD EPYC).", "Our DFT code, HSE06 single point (8 atoms, 75 k-points): 59 s on 16 vCPUs (AMD EPYC).", "Our DFT code, r²SCAN single point with band energies (8 atoms, 5×5×5 k-mesh, bands at 4 k-points): 13 s on 4 vCPUs (AMD EPYC 9R45).", "Our DFT code, r²SCAN DFPT permittivity and Born charges with their ground state (8 atoms, 50 k-points): 7.2 min on 4 vCPUs (AMD EPYC 9R45).", "Our DFT code, r²SCAN DFPT Γ-point phonons with their ground state (8 atoms, 50 k-points): 57 min on 4 vCPUs (Intel Xeon 6975P-C).", "pydefect, finite-size charge corrections, 44 runs: 2 to 3 s each on 4 vCPUs, summing to 98 s.", "Its runs, timed or not, include those on the perfect crystal, and any on an element, but not those behind its hull of competing phases."]}}